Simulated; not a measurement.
{"formula": "Ag2CuInF6", "space_group": "P2_1/c", "property": "orbital make-up of the electronic states", "method": {"name": "r²SCAN, with Löwdin's projections of the states", "program": "our DFT code", "known_error": "In our tests on 61 crystals, our DFT code and VASP agreed within 0.05 eV on a centre and 1 point on a share nine times in ten, but another choice of orbitals often changes a share by 10 to 60% of itself, and typically moves a centre by 0.1 eV, or by 0.3 for an early metal's d and 0.7 for a metal's p."}, "notes": ["Our DFT code projects the states on free atoms' orbitals, made orthogonal by Löwdin's method, and our own script averages over energy, so counts and shares are approximate.", "A shell's centre is the mean energy of the middle 80% of its filled states, over all its element's atoms, and its marks are the means around their 10% and 90% points. Its count includes its share of the bonds, so a formally empty shell has one too.", "What a shell has below the lowest energy that is counted, as in the 2s bands of N, O and F, is left out, so its count can be short.", "Energies are from the Fermi level, and states are counted down to −12 eV, or −17 for In 5s. A shell may have gaps between its marks, so its centre is a mean and needn't be a level. Weight in a distant band can pull a mark far out, and the centre too.", "Densities of states are of both spins, and are converged to about 5%, except beside narrow peaks and in dips. Those at the Fermi level are averaged over about 0.1 eV, so beside a steep edge they take in its tail.", "The rest of the states lies in shells that aren't named, such as most elements' outer s, or in no orbital, as between the atoms. Most metals' empty p shells aren't projected on, so their neighbours' counts and shares take in part of that weight.", "These states are calculated without spin–orbit coupling, which would split In 5p.", "The remaining notes are on the crystal's structure and ground state.", "Without a U, r²SCAN can turn an insulating oxide or halide with moments into a metal.", "r²SCAN can give a metal moments that are too large, or that the real one lacks, and can choose the wrong order."], "caution": "The crystal's structure or ground state is in some doubt; see the notes after the results.", "structure": {"cell": {"a": 5.822, "b": 6.014, "c": 9.68, "beta": 125.7}, "sites": [["Ag", "4e", 0.2294, 0.0584, 0.7487], ["Cu", "2a", 0, 0, 0], ["In", "2d", 0.5, 0, 0.5], ["F", "4e", 0.1575, 0.1891, 0.4509], ["F", "4e", 0.2638, 0.7105, 0.4482], ["F", "4e", 0.3458, 0.0276, 0.2412]], "relaxed_in": "r²SCAN", "starting_structure": "a calculated one from the Alexandria database"}, "values": {"filled_shells": {"Ag 4d": {"electrons_per_atom": 10.0, "centre_eV": -3.15, "lower_mark_eV": -4.6, "upper_mark_eV": -2.8}, "Cu 3d": {"electrons_per_atom": 9.6, "centre_eV": -0.98, "lower_mark_eV": -2.2, "upper_mark_eV": -0.4}, "In 5s": {"electrons_per_atom": 0.5, "centre_eV": -7.99, "lower_mark_eV": -9.0, "upper_mark_eV": -0.8}, "In 5p": {"electrons_per_atom": 0.6, "centre_eV": -7.19, "lower_mark_eV": -7.9, "upper_mark_eV": -4.4}, "F 2p": {"electrons_per_atom": 5.6, "centre_eV": -6.31, "lower_mark_eV": -7.7, "upper_mark_eV": -4.9}}, "states_at_the_fermi_level_per_eV_per_atom": 0.27, "mean_states_per_eV_per_atom_in_ranges_from_the_fermi_level": {"−1.5 to 0 eV": 0.66, "−0.3 to 0 eV": 0.26, "0 to 0.3 eV": 0.11, "0 to 1.5 eV": 0.083}, "shares_at_the_fermi_level_percent": {"Cu 3d": 80, "F 2p": 9, "In 5s": 2, "In 5p": 1, "the rest": 9}, "states_at_the_fermi_level_per_eV_per_atom_of_its_element": {"Ag 4d": 0.004, "Cu 3d": 2.11, "In 5s": 0.05, "In 5p": 0.02, "F 2p": 0.039}}, "ground_state": {"method": "r²SCAN", "program": "our DFT code", "energy_above_hull_meV_per_atom": 126, "magnetic_order": "ferromagnetic", "kind_of_order_is_decided_in_this_method": false}, "notes_on_the_results": {"notes": ["Within 1.5 eV of the Fermi level the density of states, per eV and atom and averaged over about 0.1 eV, is highest (2.38) at −1.10 eV. It stays above half of that from −1.23 to −1.02 eV. Unaveraged, it is under 0.002, as in a gap or a very light band, from about −2.66 to −1.26 eV.", "The remaining notes are on the crystal's structure and ground state.", "Started from a learned potential's guess instead, DFT relaxes the crystal into another form, with space group P2_1/c and 13.83 Å³ per atom, which is 4 meV per atom lower.", "The magnetic order is undecided, since the lowest states are too close to rank with confidence."]}, "run_times": {"this_property": ["Our DFT code, r²SCAN single point with density of states (20 atoms, 180 k-points, 1,089-point k-mesh for the density of states, spin-polarised): 2.0 min on 16 vCPUs (AMD EPYC)."]}}